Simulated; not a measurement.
{"formula": "C10H22N4S2", "space_group": "P2_1/c", "property": "band gap", "method": {"name": "HSE06, without phonons or spin–orbit coupling, but for the values that name the coupling", "program": "dft", "known_error": "In our tests on crystals of molecules or rare-gas atoms, HSE06's gap was 2 to 4.6 eV narrower than our G₀W₀'s and 3.8 narrower than one measured band gap, though 0.3 above one edge of absorption."}, "notes": ["HSE06's band edges were sought on its k-mesh, at points where the ground state's bands lie at or near their edges, and where its own levels pointed to a narrower gap. So a place that symmetry doesn't fix is usually taken from those bands, and is only rough.", "Coordinates of k are in the reciprocal axes of the conventional cell."], "values": {"band_gap_eV": 5.32, "gap_type": "indirect, but nearly direct", "valence_top_at": "Γ", "conduction_bottom_at": "near k = (0.29, 0, −0.03)", "least_direct_gap_eV": 5.33, "least_direct_gap_at": "near k = (0.29, 0, −0.03)", "band_gap_with_spin_orbit_eV": 5.32}, "structure": {"cell": {"a": 8.872, "b": 7.723, "c": 12.696, "beta": 125.59}, "sites": [["C", "4e", 0.0398, 0.0799, 0.4902], ["C", "4e", 0.136, 0.537, 0.6997], ["C", "4e", 0.3083, 0.2473, 0.5503], ["C", "4e", 0.3228, 0.0736, 0.7168], ["C", "4e", 0.3268, 0.5671, 0.0461], ["H", "4e", -0.002, 0.198, 0.5139], ["H", "4e", 0.0011, 0.089, 0.3916], ["H", "4e", 0.2476, 0.253, 0.4471], ["H", "4e", 0.2538, 0.174, 0.7346], ["H", "4e", 0.2562, 0.1455, 0.0764], ["H", "4e", 0.2682, 0.5631, 0.9433], ["H", "4e", 0.2914, 0.6878, 0.0711], ["H", "4e", 0.2936, 0.5538, 0.2375], ["H", "4e", 0.4591, 0.2471, 0.6091], ["H", "4e", 0.4718, 0.0951, 0.7721], ["H", "4e", 0.4766, 0.5496, 0.1053], ["N", "4e", 0.2486, 0.0808, 0.5764], ["N", "4e", 0.2541, 0.6308, 0.7182], ["S", "4e", 0.0238, 0.5954, 0.3228]], "relaxed_in": "r²SCAN+rVV10", "starting_structure": "a measured one from the Crystallography Open Database"}, "ground_state": {"method": "r²SCAN+rVV10", "program": "dft", "energy_above_hull_meV_per_atom": 170, "band_gap_eV": 4.46, "magnetic_order": "none"}, "notes_on_the_results": {"notes": ["At their nearest, the two edges' k-points lie 0.24 Å⁻¹ apart.", "Spin–orbit coupling doesn't change the gap in r²SCAN on this structure, and so is taken not to change HSE06's.", "The remaining notes are on the crystal's structure and ground state.", "Its volume ends 5% smaller than in the measured structure from which it began. The calculation leaves out thermal and zero-point expansion."]}, "run_times": {"this_property": ["HSE06 single point with band energies (76 atoms, 8 k-points, bands at 5 k-points): 14 s on 32 vCPUs (AMD EPYC).", "r²SCAN single point, 2 runs (76 atoms): 5 s (18 k-points) and 28 s (60 k-points) on 16 vCPUs.", "r²SCAN single point with band energies, 3 runs (76 atoms, 18 k-points): from 7 s (bands at 10 k-points) to 18 s (bands at 31 k-points) on 16 vCPUs, summing to 37 s.", "r²SCAN+SOC single point with band energies (76 atoms, 18 k-points, with a search for the band edges over many further k-points): 32 s on 16 vCPUs (Intel Xeon).", "Together these used 35 vCPU-minutes.", "Of these, the runs added for a study of the band edges with spin–orbit coupling (methods run: r²SCAN, r²SCAN+SOC) used 27 vCPU-minutes.", "A calculation may also rest on runs that weren't added for it."]}}